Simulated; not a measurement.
{"material": "Fd-3m HfW₂(110) on Cmcm ScGe(001)", "family": "joints between two conductors", "design": {"substrate": "ScGe", "film": "HfW2", "fit": 1}, "method": "One abrupt interface between two stoichiometric slabs in vacuum, at 0 K, with the film strained to the substrate. Indices are on the axes of each space group's standard setting. Each crystal was relaxed beforehand in r²SCAN+rVV10 in VASP. The learned potential PET-MAD ranked its faces and endings, and with D3 chose the arrangement, and but for magnetic metals and some other magnets set the film's thinning and inner displacements and each slab's far face, which DFT holds as they are. r²SCAN+rVV10 in our DFT code (PAW, 480 eV, dipole correction) relaxed up to 6 Å on each side of the interface, and the same atoms of each slab alone, for up to three pairs of endings. The values are those of the pair with the highest work of separation less the cost of its two cuts, which is the potential's less what the bare slabs gain in DFT.", "check_against_measurements": {"summary": "The works were compared with published values for 30 pairs. The 6 pairs of solid elements, whose values rest on estimated surface energies, were 0.27 J/m² off (root mean square), but the 24 of a metal on a carbide, nitride or boride, mostly measured as liquid drops and then raised by 28% (the median by which the solid metals' calculated surface energies exceed their liquids' measured surface tensions), were 1.3 J/m² too high on average, and their differences hardly beat predicting none (1.15 against 1.26 J/m²). The work functions of 41 faces, nearly all of elements, were 0.31 eV off, and 0.11 eV too low on average. Works between other compounds, and the distance, are unchecked. About a fifth of the library was added after this comparison: most of its magnets, ordered alloys and semimetals, every crystal of over 24 atoms, and those with Pr, Nd or a noble gas.", "properties": {"work of separation": {"bar": "missed, with an error in a change of 1.18 J/m², against a bar of 0.45 and 1.44 for predicting no change", "least_change_taken_as_resolved": "1.45 J/m²"}, "contact potential": {"bar": "missed, with an error in a change of 0.41 eV, against a bar of 0.30 and 0.82 for predicting no change", "least_change_taken_as_resolved": "0.45 eV"}}}, "warnings": ["Nothing tests how far the two crystals would react in time, or whether this interface could be grown. Other faces, endings or oxygen contents can give very different values."], "caution": "Some of these results are doubtful; see the notes after them.", "substrate": {"formula": "ScGe", "space_group": "Cmcm", "lattice_lengths_A": [4.009, 10.064, 3.758], "face": "(001)", "cells_in_the_ending": 1, "outer_planes_before_relaxing": "ScGe, ScGe at 1.9 Å", "on_the_relaxed_bare_face": "each element's outermost atom lies at a depth of 0.0 Å for Ge and 0.2 Å for Sc", "bare_work_function_eV": 3.74}, "film": {"formula": "HfW2", "space_group": "Fd-3m", "lattice_lengths_A": [7.558, 7.558, 7.558], "face": "(110)", "cells_in_the_ending": 1, "outer_planes_before_relaxing": "W₂, Hf₂W₂ at 1.3 Å, W₂ at 2.7 Å", "on_the_relaxed_bare_face": "each element's outermost atom lies at a depth of 0.0 Å for W and 1.2 Å for Hf", "note": "The lattice lengths are the unstrained crystal's, and the bare levels the strained film's.", "bare_work_function_eV": 3.7}, "fit": "2 cells of HfW₂(110) on 4 of ScGe(001), with [1-10] along [1-10], in 80.7 Å² and 116 atoms; the film is strained by +2.2% and −2.2% in the plane and +0.3% along its normal", "values": {"work_of_separation_J_per_m2": 3.85, "shortest_distance_across_A": 2.46, "contact_potential_eV": -0.04}, "standard_errors": {}, "definitions": {"work_of_separation_J_per_m2": "The energy to part the interface into two relaxed slabs, with the film still strained.", "shortest_distance_across_A": "The shortest distance between an atom of the substrate and one of the film.", "contact_potential_eV": "The film's work function less the substrate's, on the bare faces that join."}, "search": ["the learned potential PET-MAD, with D3's dispersion, relaxed 32 placings of 3 pairs of endings, and has a work of separation of 4.06 J/m² for this one", "ScGe ends, before relaxing and in one cell of its face, in ScGe, ScGe at 1.9 Å", "HfW₂ ends, before relaxing and in one cell of its face, in W₂, Hf₂W₂ at 1.3 Å, W₂ at 2.7 Å"], "other_endings": ["in the same DFT with HfW₂ ending in W, Hf₂W₂ at 1.3 Å, W₂ at 2.7 Å (the cut goes through a plane of W₂, and leaves it partly filled, with W), which ranks 0.41 J/m² behind: contact potential +0.43 eV and work of separation 3.45 J/m², with a bare work function of 4.18 eV for HfW₂ and W–Ge nearest across (its joined cell's furthest atom, of Sc, moved 1.07 Å)", "in the same DFT with HfW₂ ending in Hf₂W₂, W₂ at 1.3 Å, Hf₂W₂ at 2.7 Å, which ranks 0.54 J/m² behind: contact potential +0.48 eV and work of separation 3.31 J/m², with a bare work function of 4.23 eV for HfW₂ and W–Ge nearest across (its joined cell's furthest atom, of Ge, moved 1.01 Å)"], "bonding": "shortest distance across 2.46 Å (W–Ge, the film's atom first); contacts within 1.17 times their covalent radii and 0.7 Å of both atoms' shortest: W–Ge 18.6 per nm² at 2.46–3.10 Å, W–Sc 16.1 per nm² at 2.73–3.22 Å, Hf–Ge 7.4 per nm² at 2.81–3.09 Å, Hf–Sc 6.2 per nm² at 3.37–3.42 Å", "structure": {"cell_A": [[-2.004, 5.032, 0.0], [-14.031, -5.032, 0.0], [0.0, 0.0, 38.4]], "symbols": "Sc Ge Sc Ge Sc Ge Sc Ge Sc Ge Sc Ge Sc Ge Sc Ge Sc Ge Sc Ge Sc Ge Sc Ge Sc Ge Sc Ge Sc Ge Sc Ge Sc Ge Sc Ge Sc Ge Sc Ge Sc Ge Sc Ge Sc Ge Sc Ge Sc Ge Sc Ge Sc Ge Sc Ge Hf Hf W W W W Hf Hf W W W W Hf Hf W W W W Hf Hf W W W W Hf Hf W W W W Hf Hf W W W W Hf Hf W W W W Hf Hf W W W W Hf Hf W W W W Hf Hf W W W W", "substrate_atoms": 56, "positions_from_the_learned_potential_A": [[-8.01, 1.41, 7.01], [-6.01, -0.6, 6.84], [-8.02, -1.3, 8.79], [-10.02, 0.95, 8.84], [-8.01, 1.4, 10.74], [-6.01, -0.88, 10.72], [-8.02, -1.37, 12.59], [-10.02, 0.9, 12.59], [-8.03, 1.33, 14.61], [-6.06, -0.93, 14.57], [-8.21, -1.4, 16.37], [-10.19, 0.93, 16.62], [-7.94, 1.45, 18.03], [-6.88, -1.09, 18.67], [-4.0, 1.41, 7.01], [-2.0, -0.6, 6.84], [-4.01, -1.3, 8.79], [-6.01, 0.95, 8.84], [-4.01, 1.4, 10.74], [-4.01, 4.15, 10.72], [-4.01, -1.37, 12.59], [-6.01, 0.9, 12.59], [-3.97, 1.34, 14.5], [-3.99, 4.08, 14.41], [-3.92, -1.38, 16.24], [-5.81, 0.86, 16.51], [-3.42, 1.64, 18.26], [-5.8, 3.56, 18.89], [-14.03, -3.63, 7.01], [-14.03, -0.6, 6.84], [-2.0, 3.73, 8.79], [-2.0, 0.95, 8.84], [-14.03, -3.63, 10.74], [-14.03, -0.88, 10.72], [-2.0, 3.66, 12.59], [-2.0, 0.9, 12.59], [-14.04, -3.66, 14.39], [-14.01, -0.94, 14.42], [-1.99, 3.63, 16.19], [-1.87, 0.71, 16.35], [-13.93, -3.54, 17.97], [-14.85, -1.01, 18.62], [-12.02, 1.41, 7.01], [-10.02, -0.6, 6.84], [-12.02, -1.3, 8.79], [-12.02, -4.09, 8.84], [-12.02, 1.4, 10.74], [-10.02, -0.88, 10.72], [-12.03, -1.37, 12.59], [-12.03, -4.13, 12.59], [-12.0, 1.37, 14.48], [-10.08, -0.92, 14.47], [-12.08, -1.37, 16.43], [-12.07, -4.16, 16.14], [-12.63, 1.19, 18.3], [-10.17, -0.87, 18.68], [-14.52, 0.51, 31.45], [-1.34, 2.34, 31.45], [-11.43, 0.16, 31.56], [-10.43, -2.35, 31.51], [-12.69, -1.71, 30.38], [-10.18, 2.04, 30.37], [-10.09, -0.79, 28.97], [-12.78, 1.12, 28.97], [-13.94, -3.61, 28.98], [-14.95, -1.09, 28.98], [-10.18, 2.06, 27.61], [-12.7, -1.73, 27.61], [-14.57, 0.48, 26.29], [-1.29, 2.37, 26.29], [-11.44, 0.16, 26.29], [-10.44, -2.35, 26.29], [-12.69, -1.72, 24.95], [-10.19, 2.05, 24.95], [-10.06, -0.78, 23.62], [-12.82, 1.1, 23.62], [-13.95, -3.61, 23.58], [-14.95, -1.09, 23.58], [-10.18, 2.05, 22.28], [-12.7, -1.73, 22.25], [-14.56, 0.52, 20.92], [-1.32, 2.33, 20.9], [-11.42, 0.14, 20.94], [-10.39, -2.38, 20.97], [-12.61, -1.71, 19.57], [-10.22, 2.04, 19.57], [-7.5, 3.02, 31.45], [-8.35, -0.18, 31.45], [-4.42, 2.68, 31.56], [-3.42, 0.16, 31.51], [-5.68, 0.8, 30.38], [-3.16, 4.56, 30.37], [-3.08, 1.73, 28.97], [-5.77, 3.63, 28.97], [-6.93, -1.09, 28.98], [-7.93, 1.42, 28.98], [-3.16, 4.57, 27.61], [-5.68, 0.79, 27.61], [-7.55, 3.0, 26.29], [-8.31, -0.15, 26.29], [-4.42, 2.68, 26.29], [-3.42, 0.16, 26.29], [-5.68, 0.79, 24.95], [-3.17, 4.57, 24.95], [-3.03, 1.75, 23.61], [-5.79, 3.63, 23.61], [-6.93, -1.1, 23.61], [-7.93, 1.42, 23.61], [-3.15, 4.59, 22.2], [-5.68, 0.79, 22.29], [-7.58, 2.96, 21.02], [-8.31, -0.13, 20.96], [-4.39, 2.71, 20.96], [-3.44, 0.18, 20.95], [-5.66, 0.82, 19.64], [-3.26, 4.51, 19.41]], "relaxed_positions_A": [[-8.01, 1.41, 7.01], [-6.01, -0.6, 6.84], [-8.02, -1.3, 8.79], [-10.02, 0.95, 8.84], [-8.01, 1.4, 10.74], [-6.01, -0.88, 10.72], [-8.02, -1.37, 12.59], [-10.02, 0.9, 12.59], [-8.02, 1.32, 14.62], [-6.06, -0.94, 14.59], [-8.2, -1.45, 16.39], [-10.15, 0.87, 16.58], [-7.95, 1.46, 18.07], [-6.91, -1.08, 18.71], [-4.0, 1.41, 7.01], [-2.0, -0.6, 6.84], [-4.01, -1.3, 8.79], [-6.01, 0.95, 8.84], [-4.01, 1.4, 10.74], [-4.01, 4.15, 10.72], [-4.01, -1.37, 12.59], [-6.01, 0.9, 12.59], [-3.98, 1.34, 14.53], [-4.0, 4.08, 14.42], [-3.94, -1.38, 16.28], [-5.79, 0.89, 16.55], [-3.4, 1.61, 18.29], [-5.74, 3.55, 18.93], [-14.03, -3.63, 7.01], [-14.03, -0.6, 6.84], [-2.0, 3.73, 8.79], [-2.0, 0.95, 8.84], [-14.03, -3.63, 10.74], [-14.03, -0.88, 10.72], [-2.0, 3.66, 12.59], [-2.0, 0.9, 12.59], [-14.04, -3.67, 14.42], [-14.01, -0.94, 14.44], [-1.99, 3.62, 16.19], [-1.88, 0.71, 16.35], [-13.94, -3.56, 18.0], [-14.81, -1.01, 18.62], [-12.02, 1.41, 7.01], [-10.02, -0.6, 6.84], [-12.02, -1.3, 8.79], [-12.02, -4.09, 8.84], [-12.02, 1.4, 10.74], [-10.02, -0.88, 10.72], [-12.03, -1.37, 12.59], [-12.03, -4.13, 12.59], [-12.02, 1.35, 14.51], [-10.08, -0.93, 14.49], [-12.09, -1.39, 16.45], [-12.08, -4.18, 16.19], [-12.56, 1.22, 18.32], [-10.2, -0.89, 18.7], [-14.5, 0.51, 31.49], [-1.32, 2.34, 31.49], [-11.41, 0.17, 31.6], [-10.41, -2.35, 31.55], [-12.67, -1.71, 30.42], [-10.15, 2.05, 30.41], [-10.07, -0.79, 29.01], [-12.76, 1.12, 29.01], [-13.92, -3.61, 29.02], [-14.92, -1.09, 29.02], [-10.16, 2.06, 27.65], [-12.67, -1.72, 27.65], [-14.55, 0.48, 26.32], [-1.27, 2.37, 26.33], [-11.42, 0.17, 26.32], [-10.41, -2.35, 26.32], [-12.67, -1.72, 24.98], [-10.16, 2.06, 24.98], [-10.05, -0.78, 23.65], [-12.8, 1.11, 23.64], [-13.93, -3.61, 23.62], [-14.93, -1.09, 23.62], [-10.16, 2.05, 22.33], [-12.68, -1.72, 22.28], [-14.54, 0.51, 20.97], [-1.28, 2.33, 20.95], [-11.41, 0.15, 20.97], [-10.38, -2.38, 21.02], [-12.61, -1.72, 19.62], [-10.2, 2.06, 19.65], [-7.48, 3.03, 31.49], [-8.33, -0.17, 31.49], [-4.4, 2.68, 31.6], [-3.39, 0.17, 31.55], [-5.66, 0.81, 30.42], [-3.14, 4.56, 30.41], [-3.06, 1.73, 29.01], [-5.75, 3.64, 29.01], [-6.9, -1.09, 29.02], [-7.91, 1.43, 29.02], [-3.14, 4.58, 27.65], [-5.66, 0.79, 27.65], [-7.53, 3.0, 26.32], [-8.29, -0.15, 26.33], [-4.4, 2.68, 26.32], [-3.4, 0.17, 26.32], [-5.65, 0.8, 24.98], [-3.15, 4.57, 24.98], [-3.02, 1.75, 23.63], [-5.77, 3.63, 23.64], [-6.91, -1.09, 23.66], [-7.91, 1.43, 23.65], [-3.13, 4.58, 22.24], [-5.67, 0.8, 22.32], [-7.57, 2.99, 21.06], [-8.3, -0.13, 21.02], [-4.36, 2.69, 21.0], [-3.42, 0.19, 20.99], [-5.64, 0.82, 19.64], [-3.19, 4.49, 19.47]], "largest_force_eV_per_A": 0.035}, "notes_on_the_results": {"warnings": ["The joined cell has rearranged, moving an atom of Ge in ScGe by 2.0 Å, and another search could end elsewhere."]}, "run_times": ["structure search with the learned potential PET-MAD and D3 (116 atoms): 340 s on 16 vCPUs (AMD EPYC).", "r²SCAN+rVV10 relaxation of a slab in our DFT code, 7 runs (56 to 116 atoms): 51 to 600 s each on 16 vCPUs (AMD EPYC, Intel Xeon).", "r²SCAN+rVV10 single point of a slab in our DFT code, 7 runs (56 to 116 atoms): 47 to 264 s each on 16 vCPUs (AMD EPYC, Intel Xeon)."]}